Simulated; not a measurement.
{"formula": "Ti3Mn2In", "space_group": "P4/mmm", "property": "surface energy and work function", "of": {"face": "(1 0 0)", "termination": "half a plane of Ti, with Mn2In at 1.53 Å beneath it as cut"}, "method": {"name": "r²SCAN on a slab", "program": "dft", "known_error": "In our r²SCAN tests, work functions were 0.2 eV too low on average and up to 0.7 (37 faces of 16 crystals), and five elements' mean surface energies within 21% of measurement; compounds' are untested."}, "notes": ["The slab has no spin, so any moment that Mn would take up at the face is left out.", "The surface stress is rough: in our test on one face of a metal, it went from 0.8 to 1.9 N/m with the mesh and the thickness.", "The cut leaves half of one plane on each side, and a face that ends in a whole plane can have very different values.", "The cut breaks 27.2 Ti–Mn (2.51 to 2.65 Å), 13.6 Ti–In (2.95 Å), 13.6 Ti–Ti (2.81 to 3.06 Å), 6.8 Mn–Mn (3.06 Å) and 3.4 In–In (3.06 Å) bonds per nm², for the two new faces together.", "The slab is bare and stoichiometric. A learned potential (PET-OMat) chose its cut and starting positions, from which r²SCAN relaxed it. A reconstruction may have been missed, and no other thickness was tried."], "caution": "Some of these results are doubtful; see the notes after them.", "structure": {"cell": {"a": 3.057, "c": 9.637}, "sites": [["Ti", "1a", 0, 0, 0], ["Ti", "2g", 0, 0, 0.2916], ["Mn", "2h", 0.5, 0.5, 0.1591], ["In", "1d", 0.5, 0.5, 0.5]], "relaxed_in": "r²SCAN", "starting_structure": "a calculated one from the Open Quantum Materials Database", "slab": {"atoms": 60, "thickness_A": 15.3, "surface_cell": {"a": 3.06, "b": 19.27, "gamma": 90.0}}}, "values": {"surface_energy_J_per_m2": 2.24, "work_function_eV": 3.55, "tensile_surface_stress_averaged_over_directions_N_per_m": 2.7, "outer_atoms_move_out_from_slab_middle_A": {"Ti": {"least": -0.5, "greatest": -0.25}}}, "ground_state": {"method": "r²SCAN", "program": "dft", "energy_above_hull_meV_per_atom": 46, "magnetic_order": "none"}, "notes_on_the_results": {"notes": ["Relaxing forms new Ti–Mn bonds of 2.44 Å in place of severed ones.", "It moves Ti atoms by up to 2.6 Å, so the values are of a face that has rearranged, and may no longer end as it was cut.", "Another cut of this face gives 2.47 J/m², as the mean of its two sides."]}, "run_times": {"this_property": ["The learned potential PET-OMat, first guess at the structure, which DFT may not use (6 atoms): 11 s on 4 vCPUs (AMD EPYC).", "The learned potential PET-OMat, screening and relaxations of candidate slabs, 3 runs (at most 112 atoms): from 72 s (1 face) to 3.9 min (13 faces) on 16 vCPUs (AMD EPYC), summing to 6.4 min.", "r²SCAN relaxation in a fixed cell, 5 runs (cell with vacuum): from 13 s (12 atoms, 144 k-points, 4 steps) to 3.1 min (60 atoms, 24 k-points, 6 steps) on 16 vCPUs (AMD EPYC), summing to 9.1 min.", "r²SCAN single point, 4 runs: from 28 s (6 atoms, 2,268 k-points) to 87 s (6 atoms, 2,484 k-points) on 4 vCPUs (Intel Xeon), summing to 4.1 min.", "r²SCAN single point, 6 runs: from 18 s (12 atoms, 1,188 k-points) to 2.1 min (60 atoms, 54 k-points, cell with vacuum) on 16 vCPUs (AMD EPYC), summing to 7.0 min.", "Together these used 6.3 vCPU-hours.", "These runs were for 5 cuts of its faces together."]}}